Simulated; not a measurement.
{"formula": "SrB2O4", "space_group": "Pbcn", "property": "lattice thermal conductivity", "of": {"temperature_K": 600}, "method": {"name": "the phonons' Boltzmann equation with three-phonon, four-phonon and isotope scattering, and wave-like tunnelling between branches, on forces from r²SCAN", "program": "The DFT code, phono3py 4.13 and FourPhonon 1.3, with our own scripts for the force constants", "known_error": "In our tests near 300 K, some in PBEsol, crystals that were too anharmonic for this method or had imaginary modes came out at 0.3 to 4 times the measured value."}, "notes": ["An element's sites are numbered in the order in which the structure lists them.", "Wavevectors q are in the reciprocal axes of the conventional cell.", "The remaining notes are on the crystal's structure and ground state.", "A real form can lie above another if it is made at high pressure or temperature. DFT can also misrank two forms, as r²SCAN puts rutile above anatase, and hcp Co above bcc.", "The gap in r²SCAN is typically 20 to 30% too narrow, by our tests."], "caution": "Some of these results are doubtful; see the notes after them.", "structure": {"cell": {"a": 12.033, "b": 4.343, "c": 6.583}, "sites": [["Sr", "4c", 0, 0.2382, 0.25], ["B", "8d", 0.1943, 0.3305, 0.6262], ["O", "8d", 0.091, 0.2364, 0.5944], ["O", "8d", 0.2112, 0.3503, 0.1471]], "relaxed_in": "r²SCAN", "starting_structure": "a measured one from the Crystallography Open Database"}, "values": {"conductivity_W_per_m_K": null}, "ground_state": {"method": "r²SCAN", "program": "dft", "energy_above_hull_meV_per_atom": 7, "magnetic_order": "none"}, "notes_on_the_results": {"notes": ["The conductivity isn't settled, since the calculation gives its phonons a mean width of 10.3% of their frequencies, which is too wide for the method, whose limit is 8%. That width may be the method's error, since the crystal has stiff bonds, with phonons up to 1584 cm⁻¹, and where such bonds swing, as in a molecular ion, this method can overstate four-phonon scattering. Without four-phonon scattering, whose calculated rates are unsure once they are so high, the mean width would be 3.6%. The fitted force constants give no imaginary phonon.", "The solution itself came to 2.90 W/(m K), as a mean over directions. That and the figures below may be far off, and count as no values. In our tests, crystals that were too anharmonic mostly came out at 0.4 to 0.9 times their measured conductivities, but CuI at 4 times. The force constants were fitted to the forces in 50 randomly displaced supercells, with Born charges found by perturbation theory with r²SCAN.", "By direction, the solution came to 1.36 W/(m K) along a, 6.31 along b and 1.03 along c.", "The heat capacity is 2.76 MJ/(m³ K). In displacements as large as classical thermal motion's, the cubic forces are 19% of the harmonic ones. The strongest bonds set that figure, which says little of a loosely held atom. Over all the modes, most of which carry little heat, the phonons' widths are on average 10.3% of their frequencies, and would be 3.6% without four-phonon scattering. Four-phonon collisions make 33% of the scattering of those that carry the heat.", "Half of the heat is carried by phonons below 538 cm⁻¹, and nine tenths below 922, in a spectrum that reaches 1584. Half is carried by free paths of over 2.8 nm, in modes that hold 5.6% of the heat capacity. Half is carried by phonons that are faster than 4.4 km/s, and half by those that live longer than 0.48 ps. These medians follow whichever modes still carry the heat, so more scattering can raise them. Those figures are of the mean over directions. In the worst one, half of the heat is carried by modes that hold 0.12% of the heat capacity, and the carriers' velocities have a median component that way of 2.3 km/s, and their lifetimes a median of 5.2 ps. In the best, those are 5.7%, 5.1 km/s and 0.42 ps.", "By frequency, in steps of 200 cm⁻¹ from zero, the shares of the heat are 32, 15, 16, 21, 10 and 4%, with 3% above 1200. By branch, counted from the lowest at each wavevector, the first 6 carry 8, 7, 6, 3, 0 and 1%, and the other 78 together 76%.", "These are the 8 modes with the largest shares of the heat on this mesh of 189 wavevectors, each with its number of equivalent wavevectors, its frequency, speed and lifetime, and their joint share: branch 3 at q = (0, 0, 1/7), ×2, 32 cm⁻¹, 4.2 km/s, 16 ps, 2.3%; branch 2 at q = (0, 0, 1/7), ×2, 18 cm⁻¹, 2.5 km/s, 29 ps, 1.4%; branch 2 at q = (0, 1/9, 1/7), ×4, 45 cm⁻¹, 4.2 km/s, 3.6 ps, 1.0%; branch 1 at q = (1/3, 1/9, 1/7), ×8, 39 cm⁻¹, 2.7 km/s, 4.3 ps, 0.9%; branch 1 at q = (0, 0, 1/7), ×2, 17 cm⁻¹, 2.3 km/s, 21 ps, 0.9%; branch 1 at q = (0, 1/9, 1/7), ×4, 34 cm⁻¹, 3.2 km/s, 5.4 ps, 0.9%; branch 4 at q = (1/3, 0, 1/7), ×4, 73 cm⁻¹, 6.3 km/s, 1.2 ps, 0.8%; branch 1 at q = (1/3, 0, 1/7), ×4, 32 cm⁻¹, 2.7 km/s, 6.3 ps, 0.8%. The modes nearest Γ also stand for the longer waves that the mesh misses, so their shares, and those of the lowest frequencies, depend on the mesh. The four-phonon rates are sampled at random, so the lifetime and share of a mode that is scattered mostly that way can be far off.", "It would be 68% higher without four-phonon scattering, 5% higher with one isotope of each element, and 3% lower by relaxation times, which treat every collision as resisting the flow. The rise without four-phonon scattering is more than those collisions' share suggests, partly since it rests on modes with little other scattering, which are sampled coarsely. Tunnelling between modes gives 16% of it, or 0.46 W/(m K), which is left out of the shares of the heat above. Our own correction for the longest sound waves, which phono3py's mesh samples poorly, gives 5% of the conductivity. In grains of 100 nm, whose walls scatter every phonon, it is 2.76 W/(m K), or 95% as much. Of the heat in those grains, tunnelling aside, half is carried below 563 cm⁻¹ and nine tenths below 965, and the lowest three branches carry 18%. With the bulk crystal's tunnelling, the conductivity within such a grain is 1.30 W/(m K) along a, 6.14 along b and 0.84 along c. Tunnelling isn't calculated again for the mean values without four-phonon scattering, with one isotope of each element and in grains, but is held at 0.46 W/(m K).", "By the fitted force constants, the lowest optical mode at Γ is 52 cm⁻¹, moving the atoms mostly along c, with 72% of its kinetic energy on Sr and 26% on O (23% on O1); and the lowest mode of the waves that double the cell, at q = (1/2, 0, 0), is 35 cm⁻¹, moving the atoms mostly along c, with 57% of its kinetic energy on Sr and 34% on O (20% on O1 and 14% on O2). Under 40 cm⁻¹ the fit can be off by tens of cm⁻¹, and can hide a weak instability.", "At 600 K its phonons are strongly damped. Heat then also shifts their frequencies, which is left out, and can change the value by a third or more. The widths and the four-phonon share may be too high, and the conductivity too low, since the crystal has stiff bonds, with phonons up to 1584 cm⁻¹, and where such bonds swing, as in a molecular ion, this method can overstate four-phonon scattering.", "A separate calculation of its harmonic spectrum, by frozen waves, found no imaginary mode at its own wavevectors.", "The remaining notes are on the crystal's structure and ground state.", "The crystal lies 7 meV per atom above another structure of this formula, one built by analogy with a form of SrB₂S₄, in space group P2_1/c."]}, "run_times": {"this_property": ["Drawing of randomly displaced supercells: 2 s on 4 vCPUs (AMD EPYC).", "r²SCAN single point, 54 runs: from 6 s (84 atoms, 3 k-points) to 29 s (140 atoms, 6 k-points) on 16 vCPUs, summing to 11 min.", "r²SCAN DFPT permittivity and Born charges with their ground state (28 atoms, 24 k-points, further k-points of its own for the field's response): 3 s on one H100 GPU.", "phono3py and FourPhonon, phonon Boltzmann transport with three-phonon scattering and randomly sampled four-phonon processes, after a fit of force constants to given forces (28 atoms, 189 three-phonon q-points): 5.5 min on 16 vCPUs (Intel Xeon).", "Together these used 4.5 vCPU-hours and 3 s of an H100."]}}